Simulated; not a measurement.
{"series": "Core levels after adsorption of SiMe3Cl on bare oxides", "what_changes": "the oxide", "about": "These values are gathered from the members' own records, and the series may have further members that aren't given here. A pair of members is compared in the methods that have both. The methods disagree on it if two put it in opposite orders, each by more than any stated margin, and it's otherwise too close to tell if one is within that margin. Signs are counted likewise. A percentage is null where the mean size is within the margin. Agreement between methods doesn't show that they're right.", "quantities": [{"quantity": "Si 2p3/2 binding energy from the clean face's vacuum level, in eV", "methods_and_checks": ["Plane-wave PAW DFT in VASP 6.6.1, as the difference of total energies with and without a core hole, corrected on a surface for the hole's periodic images. Each functional takes the same structure, which r²SCAN+rVV10 in our DFT code relaxed, mostly from a learned potential's proposal. Each element's binding energies are tied to one measured line, so the functionals' agreement on their size shows little, and it's their changes between members that test them. The runs have a frozen core, and on our test molecules r²SCAN's 2p shifts of Al, Si, P and S were on average 6 to 7% larger than all-electron PySCF's, by up to 0.6 eV, and some metals' were off by as large a share or more. A small shift whose initial- and final-state parts nearly cancel can be off by a larger one. A member with unlike atoms of an element gives the sort that its note names. Unless the quantity names an element, that atom can be of another element from one member to the next, as the one that binds comes first. Outside metals each face has its own zero, its vacuum level, so a change of binding energy between faces includes that of their potentials, and spectra wouldn't show it as it stands. Members can differ in their site and coverage, and their own records have the known errors."], "members": [{"member": "bare MgO(100)", "note": "2p3/2 of Si in SiMe3Cl, bonded to 3 C and Cl; its sort is unchecked against measurements", "r²SCAN": 106.46, "HSE06": 106.5, "PBEsol": 106.38}, {"member": "bare α-Al₂O₃(0001)", "note": "2p3/2 of Si in SiMe3Cl, bonded to 3 C and Cl; its sort is unchecked against measurements", "r²SCAN": 107.04, "HSE06": 107.09, "PBEsol": 106.97}, {"member": "bare anatase TiO₂(101)", "note": "2p3/2 of Si in SiMe3Cl, bonded to 3 C and Cl; its sort is unchecked against measurements", "r²SCAN": 106.8, "HSE06": 106.88, "PBEsol": 106.71}, {"member": "bare Cu₂O(111)", "note": "2p3/2 of Si in SiMe3Cl, bonded to 3 C and Cl; its own record has a doubt; its sort is unchecked against measurements. Its energy was slow to settle, probably as electrons drifted into a level that the hole pulls down, so every functional's value may include some or all of that transfer.", "HSE06": 107.07, "PBEsol": 106.81}, {"member": "bare β-Ga₂O₃(010)", "note": "2p3/2 of Si in SiMe3Cl, bonded to 3 C and Cl; its sort is unchecked against measurements", "r²SCAN": 107.68, "HSE06": 107.74, "PBEsol": 107.59}, {"member": "bare monoclinic ZrO₂(-111)", "note": "2p3/2 of Si in SiMe3Cl, bonded to 3 C and Cl; its sort is unchecked against measurements", "r²SCAN": 106.77, "HSE06": 106.85, "PBEsol": 106.7}, {"member": "bare hexagonal La₂O₃(0001)", "note": "2p3/2 of Si in SiMe3Cl, bonded to 3 C and Cl; its own record has a doubt; its sort is unchecked against measurements. Its energy was slow to settle, as La₂O₃'s is without a hole too.", "r²SCAN": 106.43, "HSE06": 106.5, "PBEsol": 106.33}, {"member": "bare monoclinic HfO₂(-111)", "note": "2p3/2 of Si in SiMe3Cl, bonded to 3 C and Cl; its sort is unchecked against measurements", "r²SCAN": 106.85, "HSE06": 106.91, "PBEsol": 106.77}]}, {"quantity": "shift from free SiMe3Cl's Si bonded to 3 C and Cl, in eV", "methods_and_checks": ["Plane-wave PAW DFT in VASP 6.6.1, as the difference of total energies with and without a core hole, corrected on a surface for the hole's periodic images. Each functional takes the same structure, which r²SCAN+rVV10 in our DFT code relaxed, mostly from a learned potential's proposal. Each element's binding energies are tied to one measured line, so the functionals' agreement on their size shows little, and it's their changes between members that test them. The runs have a frozen core, and on our test molecules r²SCAN's 2p shifts of Al, Si, P and S were on average 6 to 7% larger than all-electron PySCF's, by up to 0.6 eV, and some metals' were off by as large a share or more. A small shift whose initial- and final-state parts nearly cancel can be off by a larger one. A member with unlike atoms of an element gives the sort that its note names. Unless the quantity names an element, that atom can be of another element from one member to the next, as the one that binds comes first. Outside metals each face has its own zero, its vacuum level, so a change of binding energy between faces includes that of their potentials, and spectra wouldn't show it as it stands. Members can differ in their site and coverage, and their own records have the known errors."], "members": [{"member": "bare MgO(100)", "note": "2p3/2 of Si in SiMe3Cl, bonded to 3 C and Cl; counted from free SiMe3Cl's Si bonded to 3 C and Cl; its sort is unchecked against measurements", "r²SCAN": -0.45, "HSE06": -0.45, "PBEsol": -0.52}, {"member": "bare α-Al₂O₃(0001)", "note": "2p3/2 of Si in SiMe3Cl, bonded to 3 C and Cl; counted from free SiMe3Cl's Si bonded to 3 C and Cl; its sort is unchecked against measurements", "r²SCAN": 0.12, "HSE06": 0.14, "PBEsol": 0.08}, {"member": "bare anatase TiO₂(101)", "note": "2p3/2 of Si in SiMe3Cl, bonded to 3 C and Cl; counted from free SiMe3Cl's Si bonded to 3 C and Cl; its sort is unchecked against measurements", "r²SCAN": -0.11, "HSE06": -0.07, "PBEsol": -0.19}, {"member": "bare Cu₂O(111)", "note": "2p3/2 of Si in SiMe3Cl, bonded to 3 C and Cl; counted from free SiMe3Cl's Si bonded to 3 C and Cl; its own record has a doubt; its sort is unchecked against measurements. Its energy was slow to settle, probably as electrons drifted into a level that the hole pulls down, so every functional's value may include some or all of that transfer.", "HSE06": 0.12, "PBEsol": -0.08}, {"member": "bare β-Ga₂O₃(010)", "note": "2p3/2 of Si in SiMe3Cl, bonded to 3 C and Cl; counted from free SiMe3Cl's Si bonded to 3 C and Cl; its sort is unchecked against measurements", "r²SCAN": 0.76, "HSE06": 0.79, "PBEsol": 0.7}, {"member": "bare monoclinic ZrO₂(-111)", "note": "2p3/2 of Si in SiMe3Cl, bonded to 3 C and Cl; counted from free SiMe3Cl's Si bonded to 3 C and Cl; its sort is unchecked against measurements", "r²SCAN": -0.14, "HSE06": -0.1, "PBEsol": -0.2}, {"member": "bare hexagonal La₂O₃(0001)", "note": "2p3/2 of Si in SiMe3Cl, bonded to 3 C and Cl; counted from free SiMe3Cl's Si bonded to 3 C and Cl; its own record has a doubt; its sort is unchecked against measurements. Its energy was slow to settle, as La₂O₃'s is without a hole too.", "r²SCAN": -0.49, "HSE06": -0.45, "PBEsol": -0.57}, {"member": "bare monoclinic HfO₂(-111)", "note": "2p3/2 of Si in SiMe3Cl, bonded to 3 C and Cl; counted from free SiMe3Cl's Si bonded to 3 C and Cl; its sort is unchecked against measurements", "r²SCAN": -0.06, "HSE06": -0.04, "PBEsol": -0.13}]}, {"quantity": "Cl 2p3/2 binding energy from the clean face's vacuum level, in eV", "methods_and_checks": ["Plane-wave PAW DFT in VASP 6.6.1, as the difference of total energies with and without a core hole, corrected on a surface for the hole's periodic images. Each functional takes the same structure, which r²SCAN+rVV10 in our DFT code relaxed, mostly from a learned potential's proposal. Each element's binding energies are tied to one measured line, so the functionals' agreement on their size shows little, and it's their changes between members that test them. The runs have a frozen core, and on our test molecules r²SCAN's 2p shifts of Al, Si, P and S were on average 6 to 7% larger than all-electron PySCF's, by up to 0.6 eV, and some metals' were off by as large a share or more. A small shift whose initial- and final-state parts nearly cancel can be off by a larger one. A member with unlike atoms of an element gives the sort that its note names. Unless the quantity names an element, that atom can be of another element from one member to the next, as the one that binds comes first. Outside metals each face has its own zero, its vacuum level, so a change of binding energy between faces includes that of their potentials, and spectra wouldn't show it as it stands. Members can differ in their site and coverage, and their own records have the known errors."], "members": [{"member": "bare MgO(100)", "note": "2p3/2 of Cl in SiMe3Cl, bonded to Si, and to Mg of the surface; its sort is unchecked against measurements", "r²SCAN": 204.87, "HSE06": 204.83, "PBEsol": 204.81}, {"member": "bare α-Al₂O₃(0001)", "note": "2p3/2 of Cl in SiMe3Cl, bonded to Si, and to Al of the surface; its sort is unchecked against measurements", "r²SCAN": 205.98, "HSE06": 205.96, "PBEsol": 205.92}, {"member": "bare anatase TiO₂(101)", "note": "2p3/2 of Cl in SiMe3Cl, bonded to Si, and to Ti of the surface; its sort is unchecked against measurements", "r²SCAN": 205.17, "HSE06": 205.2, "PBEsol": 205.09}, {"member": "bare Cu₂O(111)", "note": "2p3/2 of Cl in SiMe3Cl, bonded to Si, and to Cu of the surface; its own record has a doubt; its sort is unchecked against measurements", "r²SCAN": 205.58, "HSE06": 205.63, "PBEsol": 205.51}, {"member": "bare β-Ga₂O₃(010)", "note": "2p3/2 of Cl in SiMe3Cl, bonded to Si, and to Ga of the surface; its sort is unchecked against measurements", "r²SCAN": 206.31, "HSE06": 206.32, "PBEsol": 206.23}, {"member": "bare monoclinic ZrO₂(-111)", "note": "2p3/2 of Cl in SiMe3Cl, bonded to Si, and to Zr of the surface; its sort is unchecked against measurements", "r²SCAN": 205.31, "HSE06": 205.31, "PBEsol": 205.24}, {"member": "bare hexagonal La₂O₃(0001)", "note": "2p3/2 of Cl in SiMe3Cl, bonded to Si, and to La of the surface; its own record has a doubt; its sort is unchecked against measurements. Its energy was slow to settle, as La₂O₃'s is without a hole too.", "r²SCAN": 204.78, "HSE06": 204.79, "PBEsol": 204.71}, {"member": "bare monoclinic HfO₂(-111)", "note": "2p3/2 of Cl in SiMe3Cl, bonded to Si, and to Hf of the surface; its sort is unchecked against measurements", "r²SCAN": 205.44, "HSE06": 205.42, "PBEsol": 205.36}], "agreement": {"margin": 0.1, "all methods": {"on_each_member's_sign": {"agree": 8, "disagree": 0}, "on_each_pair's_order": {"agree": 27, "disagree": 0, "too_close_to_tell": 1}}, "HSE06 against r²SCAN": {"on_each_member's_sign": {"agree": 8, "disagree": 0}, "on_each_pair's_order": {"agree": 27, "disagree": 0, "too_close_to_tell": 1}, "mean_difference": 0.0025, "mean_absolute_difference_as_percent_of_the_mean_size": 0.0, "mean_absolute_difference_in_changes_between_members_as_percent_of_their_mean_size": 5.6}, "PBEsol against r²SCAN": {"on_each_member's_sign": {"agree": 8, "disagree": 0}, "on_each_pair's_order": {"agree": 27, "disagree": 0, "too_close_to_tell": 1}, "mean_difference": -0.0712, "mean_absolute_difference_as_percent_of_the_mean_size": 0.0, "mean_absolute_difference_in_changes_between_members_as_percent_of_their_mean_size": 1.5}}}, {"quantity": "shift from free SiMe3Cl's Cl bonded to Si, in eV", "methods_and_checks": ["Plane-wave PAW DFT in VASP 6.6.1, as the difference of total energies with and without a core hole, corrected on a surface for the hole's periodic images. Each functional takes the same structure, which r²SCAN+rVV10 in our DFT code relaxed, mostly from a learned potential's proposal. Each element's binding energies are tied to one measured line, so the functionals' agreement on their size shows little, and it's their changes between members that test them. The runs have a frozen core, and on our test molecules r²SCAN's 2p shifts of Al, Si, P and S were on average 6 to 7% larger than all-electron PySCF's, by up to 0.6 eV, and some metals' were off by as large a share or more. A small shift whose initial- and final-state parts nearly cancel can be off by a larger one. A member with unlike atoms of an element gives the sort that its note names. Unless the quantity names an element, that atom can be of another element from one member to the next, as the one that binds comes first. Outside metals each face has its own zero, its vacuum level, so a change of binding energy between faces includes that of their potentials, and spectra wouldn't show it as it stands. Members can differ in their site and coverage, and their own records have the known errors."], "members": [{"member": "bare MgO(100)", "note": "2p3/2 of Cl in SiMe3Cl, bonded to Si, and to Mg of the surface; counted from free SiMe3Cl's Cl bonded to Si; its sort is unchecked against measurements", "r²SCAN": -0.45, "HSE06": -0.48, "PBEsol": -0.51}, {"member": "bare α-Al₂O₃(0001)", "note": "2p3/2 of Cl in SiMe3Cl, bonded to Si, and to Al of the surface; counted from free SiMe3Cl's Cl bonded to Si; its sort is unchecked against measurements", "r²SCAN": 0.66, "HSE06": 0.66, "PBEsol": 0.6}, {"member": "bare anatase TiO₂(101)", "note": "2p3/2 of Cl in SiMe3Cl, bonded to Si, and to Ti of the surface; counted from free SiMe3Cl's Cl bonded to Si; its sort is unchecked against measurements", "r²SCAN": -0.15, "HSE06": -0.1, "PBEsol": -0.23}, {"member": "bare Cu₂O(111)", "note": "2p3/2 of Cl in SiMe3Cl, bonded to Si, and to Cu of the surface; counted from free SiMe3Cl's Cl bonded to Si; its own record has a doubt; its sort is unchecked against measurements", "r²SCAN": 0.26, "HSE06": 0.33, "PBEsol": 0.19}, {"member": "bare β-Ga₂O₃(010)", "note": "2p3/2 of Cl in SiMe3Cl, bonded to Si, and to Ga of the surface; counted from free SiMe3Cl's Cl bonded to Si; its sort is unchecked against measurements", "r²SCAN": 0.99, "HSE06": 1.02, "PBEsol": 0.91}, {"member": "bare monoclinic ZrO₂(-111)", "note": "2p3/2 of Cl in SiMe3Cl, bonded to Si, and to Zr of the surface; counted from free SiMe3Cl's Cl bonded to Si; its sort is unchecked against measurements", "PBEsol": -0.08}, {"member": "bare hexagonal La₂O₃(0001)", "note": "2p3/2 of Cl in SiMe3Cl, bonded to Si, and to La of the surface; counted from free SiMe3Cl's Cl bonded to Si; its own record has a doubt; its sort is unchecked against measurements. Its energy was slow to settle, as La₂O₃'s is without a hole too.", "r²SCAN": -0.54, "HSE06": -0.51, "PBEsol": -0.61}, {"member": "bare monoclinic HfO₂(-111)", "note": "2p3/2 of Cl in SiMe3Cl, bonded to Si, and to Hf of the surface; counted from free SiMe3Cl's Cl bonded to Si; its sort is unchecked against measurements", "r²SCAN": 0.12, "HSE06": 0.12, "PBEsol": 0.04}]}, {"quantity": "C 1s binding energy from the clean face's vacuum level, in eV", "methods_and_checks": ["Plane-wave PAW DFT in VASP 6.6.1, as the difference of total energies with and without a core hole, corrected on a surface for the hole's periodic images. Each functional takes the same structure, which r²SCAN+rVV10 in our DFT code relaxed, mostly from a learned potential's proposal. Each element's binding energies are tied to one measured line, so the functionals' agreement on their size shows little, and it's their changes between members that test them. The runs have a frozen core, and on our test molecules r²SCAN's 2p shifts of Al, Si, P and S were on average 6 to 7% larger than all-electron PySCF's, by up to 0.6 eV, and some metals' were off by as large a share or more. A small shift whose initial- and final-state parts nearly cancel can be off by a larger one. A member with unlike atoms of an element gives the sort that its note names. Unless the quantity names an element, that atom can be of another element from one member to the next, as the one that binds comes first. Outside metals each face has its own zero, its vacuum level, so a change of binding energy between faces includes that of their potentials, and spectra wouldn't show it as it stands. Members can differ in their site and coverage, and their own records have the known errors."], "members": [{"member": "bare MgO(100)", "note": "1s of C in SiMe3Cl, bonded to 3 H and Si; its sort is unchecked against measurements", "r²SCAN": 289.42, "HSE06": 289.44, "PBEsol": 289.4}, {"member": "bare α-Al₂O₃(0001)", "note": "1s of C in SiMe3Cl, bonded to 3 H and Si; its sort is unchecked against measurements", "r²SCAN": 289.76, "HSE06": 289.79, "PBEsol": 289.77}, {"member": "bare anatase TiO₂(101)", "note": "1s of C in SiMe3Cl, bonded to 3 H and Si; its sort is unchecked against measurements", "r²SCAN": 290.08, "HSE06": 290.15, "PBEsol": 290.07}, {"member": "bare Cu₂O(111)", "note": "1s of C in SiMe3Cl, bonded to 3 H and Si; its own record has a doubt; its sort is unchecked against measurements", "r²SCAN": 289.79, "HSE06": 289.88, "PBEsol": 289.77}, {"member": "bare β-Ga₂O₃(010)", "note": "1s of C in SiMe3Cl, bonded to 3 H and Si; its sort is unchecked against measurements", "r²SCAN": 290.83, "HSE06": 290.87, "PBEsol": 290.83}, {"member": "bare monoclinic ZrO₂(-111)", "note": "1s of C in SiMe3Cl, bonded to 3 H and Si; its sort is unchecked against measurements", "r²SCAN": 290.16, "HSE06": 290.2, "PBEsol": 290.16}, {"member": "bare hexagonal La₂O₃(0001)", "note": "1s of C in SiMe3Cl, bonded to 3 H and Si; its own record has a doubt; its sort is unchecked against measurements. Its energy was slow to settle, as La₂O₃'s is without a hole too.", "r²SCAN": 289.35, "HSE06": 289.41, "PBEsol": 289.31}, {"member": "bare monoclinic HfO₂(-111)", "note": "1s of C in SiMe3Cl, bonded to 3 H and Si; its sort is unchecked against measurements", "r²SCAN": 290.23, "HSE06": 290.27, "PBEsol": 290.23}], "agreement": {"margin": 0.1, "all methods": {"on_each_member's_sign": {"agree": 8, "disagree": 0}, "on_each_pair's_order": {"agree": 24, "disagree": 0, "too_close_to_tell": 4}}, "HSE06 against r²SCAN": {"on_each_member's_sign": {"agree": 8, "disagree": 0}, "on_each_pair's_order": {"agree": 24, "disagree": 0, "too_close_to_tell": 4}, "mean_difference": 0.0487, "mean_absolute_difference_as_percent_of_the_mean_size": 0.0, "mean_absolute_difference_in_changes_between_members_as_percent_of_their_mean_size": 4.7}, "PBEsol against r²SCAN": {"on_each_member's_sign": {"agree": 8, "disagree": 0}, "on_each_pair's_order": {"agree": 24, "disagree": 0, "too_close_to_tell": 4}, "mean_absolute_difference_as_percent_of_the_mean_size": 0.0, "mean_absolute_difference_in_changes_between_members_as_percent_of_their_mean_size": 3.3}}}, {"quantity": "shift from free SiMe3Cl's C bonded to 3 H and Si, in eV", "methods_and_checks": ["Plane-wave PAW DFT in VASP 6.6.1, as the difference of total energies with and without a core hole, corrected on a surface for the hole's periodic images. Each functional takes the same structure, which r²SCAN+rVV10 in our DFT code relaxed, mostly from a learned potential's proposal. Each element's binding energies are tied to one measured line, so the functionals' agreement on their size shows little, and it's their changes between members that test them. The runs have a frozen core, and on our test molecules r²SCAN's 2p shifts of Al, Si, P and S were on average 6 to 7% larger than all-electron PySCF's, by up to 0.6 eV, and some metals' were off by as large a share or more. A small shift whose initial- and final-state parts nearly cancel can be off by a larger one. A member with unlike atoms of an element gives the sort that its note names. Unless the quantity names an element, that atom can be of another element from one member to the next, as the one that binds comes first. Outside metals each face has its own zero, its vacuum level, so a change of binding energy between faces includes that of their potentials, and spectra wouldn't show it as it stands. Members can differ in their site and coverage, and their own records have the known errors."], "members": [{"member": "bare MgO(100)", "note": "1s of C in SiMe3Cl, bonded to 3 H and Si; counted from free SiMe3Cl's C bonded to 3 H and Si; its sort is unchecked against measurements", "r²SCAN": -0.73, "HSE06": -0.73, "PBEsol": -0.8}, {"member": "bare α-Al₂O₃(0001)", "note": "1s of C in SiMe3Cl, bonded to 3 H and Si; counted from free SiMe3Cl's C bonded to 3 H and Si; its sort is unchecked against measurements", "r²SCAN": -0.39, "HSE06": -0.38, "PBEsol": -0.42}, {"member": "bare anatase TiO₂(101)", "note": "1s of C in SiMe3Cl, bonded to 3 H and Si; counted from free SiMe3Cl's C bonded to 3 H and Si; its sort is unchecked against measurements", "r²SCAN": -0.06, "HSE06": -0.02, "PBEsol": -0.12}, {"member": "bare Cu₂O(111)", "note": "1s of C in SiMe3Cl, bonded to 3 H and Si; counted from free SiMe3Cl's C bonded to 3 H and Si; its own record has a doubt; its sort is unchecked against measurements", "r²SCAN": -0.36, "HSE06": -0.29, "PBEsol": -0.42}, {"member": "bare β-Ga₂O₃(010)", "note": "1s of C in SiMe3Cl, bonded to 3 H and Si; counted from free SiMe3Cl's C bonded to 3 H and Si; its sort is unchecked against measurements", "r²SCAN": 0.68, "HSE06": 0.7, "PBEsol": 0.64}, {"member": "bare monoclinic ZrO₂(-111)", "note": "1s of C in SiMe3Cl, bonded to 3 H and Si; counted from free SiMe3Cl's C bonded to 3 H and Si; its sort is unchecked against measurements", "HSE06": 0.04, "PBEsol": -0.04}, {"member": "bare hexagonal La₂O₃(0001)", "note": "1s of C in SiMe3Cl, bonded to 3 H and Si; counted from free SiMe3Cl's C bonded to 3 H and Si; its own record has a doubt; its sort is unchecked against measurements. Its energy was slow to settle, as La₂O₃'s is without a hole too.", "r²SCAN": -0.8, "HSE06": -0.76, "PBEsol": -0.88}, {"member": "bare monoclinic HfO₂(-111)", "note": "1s of C in SiMe3Cl, bonded to 3 H and Si; counted from free SiMe3Cl's C bonded to 3 H and Si; its sort is unchecked against measurements", "r²SCAN": 0.08, "HSE06": 0.1, "PBEsol": 0.03}]}, {"quantity": "shift from the substrate's own line, of a surface atom that the species has changed, in eV", "methods_and_checks": ["Plane-wave PAW DFT in VASP 6.6.1, as the difference of total energies with and without a core hole, corrected on a surface for the hole's periodic images. Each functional takes the same structure, which r²SCAN+rVV10 in our DFT code relaxed, mostly from a learned potential's proposal. Each element's binding energies are tied to one measured line, so the functionals' agreement on their size shows little, and it's their changes between members that test them. The runs have a frozen core, and on our test molecules r²SCAN's 2p shifts of Al, Si, P and S were on average 6 to 7% larger than all-electron PySCF's, by up to 0.6 eV, and some metals' were off by as large a share or more. A small shift whose initial- and final-state parts nearly cancel can be off by a larger one. A member with unlike atoms of an element gives the sort that its note names. Unless the quantity names an element, that atom can be of another element from one member to the next, as the one that binds comes first. Outside metals each face has its own zero, its vacuum level, so a change of binding energy between faces includes that of their potentials, and spectra wouldn't show it as it stands. Members can differ in their site and coverage, and their own records have the known errors."], "members": [{"member": "bare MgO(100)", "note": "2p3/2 of surface Mg bonded to 5 O, and to Cl of the species; its sort is unchecked against measurements", "r²SCAN": 0.61, "HSE06": 0.66, "PBEsol": 0.6}, {"member": "bare α-Al₂O₃(0001)", "note": "2p3/2 of surface Al bonded to 3 O, and to Cl of the species; its sort is unchecked against measurements", "r²SCAN": -0.03, "HSE06": 0.03, "PBEsol": 0.05}, {"member": "bare anatase TiO₂(101)", "note": "2p3/2 of surface Ti bonded to 5 O, and to Cl of the species; its sort is unchecked against measurements", "r²SCAN": -0.06, "HSE06": -0.11, "PBEsol": -0.06}, {"member": "bare Cu₂O(111)", "note": "2p3/2 of surface Cu bonded to O, and to Cl of the species; its own record has a doubt; its sort is unchecked against measurements", "r²SCAN": 0.36, "HSE06": 0.4, "PBEsol": 0.34}, {"member": "bare β-Ga₂O₃(010)", "note": "2p3/2 of surface Ga bonded to 3 O, and to Cl of the species; its sort is unchecked against measurements", "r²SCAN": 0.24, "HSE06": 0.23, "PBEsol": 0.25}, {"member": "bare monoclinic ZrO₂(-111)", "note": "3d5/2 of surface Zr bonded to 6 O, and to Cl of the species; its sort is unchecked against measurements", "r²SCAN": 0.11, "HSE06": 0.13, "PBEsol": 0.09}, {"member": "bare monoclinic HfO₂(-111)", "note": "4f7/2 of surface Hf bonded to 6 O, and to Cl of the species; its sort is unchecked against measurements", "r²SCAN": 0.17, "HSE06": 0.2, "PBEsol": 0.16}], "agreement": {"margin": 0.1, "all methods": {"on_each_member's_sign": {"agree": 4, "disagree": 0, "too_close_to_tell": 3}, "on_each_pair's_order": {"agree": 15, "disagree": 0, "too_close_to_tell": 6}}, "HSE06 against r²SCAN": {"on_each_member's_sign": {"agree": 5, "disagree": 0, "too_close_to_tell": 2}, "on_each_pair's_order": {"agree": 16, "disagree": 0, "too_close_to_tell": 5}, "mean_difference": 0.02, "mean_absolute_difference_as_percent_of_the_mean_size": 16.5, "mean_absolute_difference_in_changes_between_members_as_percent_of_their_mean_size": 16.1}, "PBEsol against r²SCAN": {"on_each_member's_sign": {"agree": 4, "disagree": 0, "too_close_to_tell": 3}, "on_each_pair's_order": {"agree": 16, "disagree": 0, "too_close_to_tell": 5}, "mean_difference": 0.00429, "mean_absolute_difference_as_percent_of_the_mean_size": 9.5, "mean_absolute_difference_in_changes_between_members_as_percent_of_their_mean_size": 12.7}}}]}